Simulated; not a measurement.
{"formula": "Ti8Bi2Te", "space_group": "C2/m", "property": "Bader charges", "method": {"name": "r²SCAN, with Bader's analysis of the density", "program": "our DFT code", "known_error": "In our tests on over 100 crystals, our DFT code's and VASP's mean charges of an element differed by 0.01 e in the median, and by about 0.3 e at most, in perchlorates, where our DFT code's match a calculation with all the electrons."}, "notes": ["Sites are numbered by element in the order of the structure's list, and are given only where an element's atoms differ by 0.05 e or more.", "A Bader charge is not an oxidation state: in a salt it's usually smaller, and in an alloy it also counts how the atoms share the space.", "Our own script averages the atoms' charges, and gives any maximum of the density on a bond between two like atoms of a non-metal or metalloid to those atoms.", "Electrons between the atoms, as in an electride, count as an atom's unless the density has a maximum there.", "The values leave out spin–orbit coupling.", "The remaining notes are on the crystal's structure and ground state.", "r²SCAN can give a metal moments that are too large, or that the real one lacks, and can choose the wrong order."], "caution": "The crystal's structure or ground state is in some doubt; see the notes after the results.", "values": {"mean_charges_e": {"Ti": 0.51, "Bi": -1.34, "Te": -1.4}, "charges_of_unlike_sites_e": {"Ti1": 0.42, "Ti2": 0.43, "Ti3": 0.58, "Ti4": 0.61}, "mean_basin_volumes_Å3": {"Ti": 15.1, "Bi": 29.1, "Te": 27.4}}, "structure": {"cell": {"a": 16.151, "b": 4.854, "c": 5.292, "beta": 94.7}, "sites": [["Ti", "4i", 0.0875, 0, 0.5297], ["Ti", "4i", 0.1715, 0, 0.1051], ["Ti", "4i", 0.2645, 0, 0.6596], ["Ti", "4i", 0.453, 0, 0.739], ["Bi", "4i", 0.3514, 0, 0.2068], ["Te", "2a", 0, 0, 0]], "relaxed_in": "r²SCAN", "starting_structure": "a calculated one from the Alexandria database"}, "ground_state": {"method": "r²SCAN", "program": "our DFT code", "energy_above_hull_meV_per_atom": 79, "magnetic_order": "ferrimagnetic"}, "notes_on_the_results": {"notes": ["The remaining notes are on the crystal's structure and ground state.", "In its magnetic order, a distortion shifts atoms by up to 0.03 Å, which is averaged out in the structure that is given."]}, "run_times": {"this_property": ["Our DFT code, r²SCAN single point with Bader charges (11 atoms, 480 k-points, spin-polarised): 2.0 min on 16 vCPUs (AMD EPYC)."]}}